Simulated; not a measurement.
{"formula": "BaSrCrSnO6", "space_group": "F-43m", "property": "phonon spectrum", "method": {"name": "harmonic phonons by finite displacements in r²SCAN+U", "program": "Our DFT code for the forces and phonopy 4.13 for the interpolation, with our own scripts for the force constants and sums", "known_error": "In our tests of r²SCAN, 11 of 136 crystals with a measured structure had an imaginary mode, and in 7 crystals whose lowest mode was at 20i to 73i cm⁻¹, VASP's lay within 9 cm⁻¹ of it."}, "notes": ["The force constants are from frozen waves at 4 distinct wavevectors, on a superlattice that is at least 11 Å across.", "Its magnetic state has less symmetry than its space group, as has any distortion that comes with it, which can split modes, and where it makes two kinds of one named point, the softer is listed.", "The LO–TO splitting is from Born charges and ε∞ found by perturbation theory in our DFT code with PBEsol+U, on the crystal as relaxed in PBEsol+U, with a U of 2.8 eV on Cr, so the longitudinal modes and the highest frequency are less sure than the rest.", "The zone's boundary is listed only where a wave doubles the cell.", "The dispersion's lines are in the reciprocal axes of the conventional cell, and run from Γ up to the wave that doubles the primitive cell. A point with * is interpolated, which is least sure for the lowest branches, and can make a real mode imaginary. At ζ = 0 the longitudinal modes have their shift for that direction. The moments make some equivalent directions unlike. Each line is only one of those, and its indices don't say which.", "A negative frequency is an imaginary one.", "The values leave out spin–orbit coupling.", "The remaining notes are on the crystal's structure and ground state.", "r²SCAN+U can choose the wrong magnetic order, or give one to a crystal that really has none."], "caution": "Some of these results are doubtful; see the notes after them.", "structure": {"cell": {"a": 7.972}, "sites": [["Ba", "4a", 0, 0, 0], ["Sr", "4b", 0.5, 0.5, 0.5], ["Cr", "4c", 0.25, 0.25, 0.25], ["Sn", "4d", 0.75, 0.75, 0.75], ["O", "24g", 0.0077, 0.25, 0.25]], "relaxed_in": "r²SCAN+U (U = 1 eV on Cr)", "starting_structure": "a calculated one from the Alexandria database"}, "values": {"has_imaginary_modes": null, "most_imaginary_frequency_cm-1": null, "most_imaginary_at": null, "highest_frequency_cm-1": null, "optical_frequencies_at_gamma_cm-1": null, "frequencies_at_zone_boundary_cm-1": null, "dispersion_cm-1": null, "density_of_states": null, "mean_frequency_cm-1": null, "zero_point_energy_meV_per_atom": null, "vibrational_entropy_J_per_K_mol_atoms": null, "isochoric_heat_capacity_J_per_K_mol_atoms": null}, "ground_state": {"method": "r²SCAN+U", "program": "our DFT code", "energy_above_hull_meV_per_atom": 86, "magnetic_order": "ferromagnetic"}, "notes_on_the_results": {"notes": ["There are imaginary modes at 4 of the 4 wavevectors that were calculated. The lowest calculated mode is 736i cm⁻¹ at X. It has 100% of its kinetic energy on O, and moves the atoms mostly across the wavevector. O moves furthest. So the crystal, as calculated, would distort at 0 K. But the noise in the force constants is put at 0.15 eV/Å², far above the usual. With a Hubbard U that can mean that the slightest shifts rearrange the electrons, so that the forces aren't proportional to them. The size of that frequency then means little.", "The optical frequencies at Γ are without the shift of the longitudinal modes, which takes none above the highest.", "The sums over the modes don't count as values, since they need every mode to be real. With every imaginary mode, which is 5.5% of all, taken as a real one of the same size, the sums over the zone give a mean frequency of 297 cm⁻¹, a zero-point energy of 55.3 meV per atom, and at 298 K an entropy of 23.4 and a heat capacity of 20.5 J/(K·mol of atoms). The lowest gap in the spectrum runs from 582 to 671 cm⁻¹.", "With a Hubbard U, so large an imaginary mode, beside unusually noisy force constants, probably means that the electrons' calculated state is itself unstable, or nearly so, to an order of charges or orbitals that its cell or symmetry leaves out. It then doesn't show that the real crystal distorts. So none of its frequencies counts as a value.", "The forces are those of its calculated ferromagnetic order at 0 K.", "Its d or f orbitals are ordered, and how its modes split depends on which of their states the search found.", "The remaining notes are on the crystal's structure and ground state.", "In our tests on oxides of tetravalent or pentavalent Cr, so narrow a gap in r²SCAN with a U was typically a quarter of HSE06's. So it may be several times too narrow, though the only one that we could set against measurement was too wide."]}, "run_times": {"this_property": ["Our DFT code, r²SCAN+U single point (10 atoms, 8×8×8 k-mesh, spin-polarised): 49 s on 4 vCPUs (AMD EPYC).", "Our DFT code, r²SCAN+U single point, 61 runs (spin-polarised): from 29 s (10 atoms, 8×8×8 k-mesh) to 2.7 min (20 atoms, 256 k-points) on 16 vCPUs (AMD EPYC), summing to 1.8 h.", "Our DFT code, PBEsol+U single point, 11 runs (10 atoms, spin-polarised): from 8 s (50 k-points, light settings) to 33 s (4×4×4 k-mesh) on 4 vCPUs (AMD EPYC), summing to 2.9 min.", "Our DFT code, PBEsol+U search for the lowest filling of the orbitals, 2 runs (10 atoms, 3×3×3 k-mesh, spin-polarised, light settings): 5 to 19 s each on 4 vCPUs (AMD EPYC).", "Our DFT code, PBEsol+U relaxation (10 atoms, 5×5×5 k-mesh, spin-polarised, 7 steps): 23 s on 4 vCPUs (AMD EPYC).", "Our DFT code, PBEsol+U relaxation (10 atoms, 7×7×7 k-mesh, spin-polarised, 2 steps): 12 s on 16 vCPUs (AMD EPYC).", "Our DFT code, PBEsol+U single point with band energies (10 atoms, 7×7×7 k-mesh, bands at 113 k-points, spin-polarised): 18 s on 16 vCPUs (AMD EPYC).", "Our DFT code, PBEsol+U single point with band energies (10 atoms, 7×7×7 k-mesh, bands at 21 k-points, spin-polarised): 26 s on 4 vCPUs (AMD EPYC).", "Our DFT code, PBEsol+U DFPT permittivity and Born charges with their ground state (10 atoms, 7×7×7 k-mesh, further k-points of its own for the field's response, spin-polarised): 45 s on 16 vCPUs (AMD EPYC).", "phonopy, phonon spectrum and thermal properties from given force constants (10 atoms): 3 s on 4 vCPUs (AMD EPYC).", "phonopy, phonon density of states from given force constants (10 atoms): 2 s on 4 vCPUs (AMD EPYC).", "phonopy, phonon dispersion from given force constants (10 atoms): 1 s on 4 vCPUs (AMD EPYC).", "Together these used 29 vCPU-hours."]}}